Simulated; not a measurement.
{"formula": "Cu2Ga2TeS3", "space_group": "C2", "property": "surface energy and band edges", "of": {"face": "(2 0 -1)", "terminations": ["Cu, with S at 0.42 Å beneath it as cut", "S, with Ga at 0.54 Å beneath it as cut"]}, "method": {"name": "r²SCAN on a slab, with HSE06 for the band edges that are marked so", "program": "dft", "known_error": "In our tests on ten faces, ionisation energies were on average 0.4 eV off in HSE06 and 0.8 in r²SCAN, and up to 1.1 and 1.7 too low (MgO), and seven faces' affinities 0.3 and 0.4 eV off on average, and up to 0.9 and 1.2; the surface energy is untested."}, "notes": ["The cut breaks 5.9 Cu–S (2.31 to 2.32 Å), 3.0 Cu–Te (2.56 Å) and 3.0 Ga–S (2.31 Å) bonds per nm², for the two new faces together.", "The slab's two sides differ, so its energy and stress are their means, and any pair of numbers is in the order of the terminations.", "The slab is bare and stoichiometric. A learned potential (PET-OMat) chose its cut and starting positions, from which r²SCAN relaxed it, with its middle held. A reconstruction may have been missed.", "The values leave out spin–orbit coupling.", "The remaining notes are on the crystal's structure and ground state.", "r²SCAN puts Cu's and Ag's filled d levels too high, so such a compound's gap is typically 0.6 to 1.1 eV too narrow, and can close."], "structure": {"cell": {"a": 12.141, "b": 5.484, "c": 5.513, "beta": 116.31}, "sites": [["Cu", "4c", 0.1382, 0, 0.8629], ["Ga", "4c", 0.1301, 0.5417, 0.3961], ["Te", "2a", 0, 0.2593, 0], ["S", "2b", 0, 0.78, 0.5], ["S", "4c", 0.25, 0.2769, 0.746]], "relaxed_in": "r²SCAN", "starting_structure": "a calculated one from the Open Quantum Materials Database", "slab": {"atoms": 40, "thickness_A": 24.5, "surface_cell": {"a": 5.48, "b": 6.72, "gamma": 65.9}}}, "values": {"mean_surface_energy_J_per_m2": 0.44, "ionisation_energy_eV": [5.13, 5.24], "electron_affinity_eV": [4.15, 4.26], "ionisation_energy_hse06_eV": [5.71, 5.8], "electron_affinity_hse06_eV": [3.94, 4.03], "mean_tensile_surface_stress_averaged_over_directions_N_per_m": -0.3, "outer_atoms_move_out_from_slab_middle_A": [{"Cu": -0.76}, {"S": -0.19}]}, "ground_state": {"method": "r²SCAN", "program": "dft", "energy_above_hull_meV_per_atom": 42, "magnetic_order": "none"}, "run_times": {"this_property": ["The learned potential PET-OMat, first guess at the structure, which DFT may not use (8 atoms): 11 s on 4 vCPUs (AMD EPYC).", "The learned potential PET-OMat, screening and relaxations of candidate slabs, 4 runs (at most 128 atoms): from 47 s (1 face) to 5.3 min (15 faces) on 16 vCPUs, summing to 7.9 min.", "r²SCAN single point, 13 runs (cell with vacuum): from 24 s (24 atoms, 30 k-points) to 53 s (40 atoms, 30 k-points) on 16 vCPUs (AMD EPYC), summing to 8.5 min.", "r²SCAN single point, 8 runs: from 24 s (8 atoms, 210 k-points) to 33 s (8 atoms, 225 k-points) on 4 vCPUs (AMD EPYC), summing to 3.8 min.", "r²SCAN relaxation in a fixed cell, 8 runs (cell with vacuum): from 31 s (24 atoms, 20 k-points, 4 steps) to 64 s (40 atoms, 20 k-points, 5 steps) on 16 vCPUs (AMD EPYC), summing to 5.8 min.", "r²SCAN single point with band energies, 4 runs (40 atoms, cell with vacuum): from 64 s to 97 s (both of those: 30 k-points, bands at 29 k-points) on 16 vCPUs (AMD EPYC), summing to 5.1 min.", "r²SCAN single point with band energies, 2 runs (8 atoms, bands at 1 k-point): 15 s (5×5×5 k-mesh) and 15 s (128 k-points) on 4 vCPUs (AMD EPYC).", "HSE06 single point with band energies (8 atoms, 5×5×5 k-mesh, bands at 3 k-points): 33 s on 16 vCPUs (AMD EPYC).", "HSE06 single point, 4 runs (24 atoms, 9 k-points, cell with vacuum): 49 to 61 s each on 16 vCPUs (AMD EPYC), summing to 3.5 min.", "Together these used 8.6 vCPU-hours.", "These runs were for 5 cuts of its faces together."]}}